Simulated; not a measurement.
{"formula": "TiBe12", "space_group": "I4/mmm", "property": "cell", "units": {"volume": "Å³ per atom", "a": "Å", "c": "Å"}, "notes": ["A calculated cell leaves out zero-point and thermal expansion, unless its method names them.", "The starting structure is a calculated one from the Materials Project, with 13 atoms in the primitive cell.", "Each ground state has the lowest of a few collinear magnetic orders, which needn't be the real crystal's.", "A method without structure_from relaxed the crystal itself. Its time sums all of its runs on this crystal, with any search of magnetic orders. A method with structure_from starts from that ground state, whose runs its time leaves out, and so does one with relaxed_again_from, which then relaxes the crystal by its own method. Runs on elements and free atoms, which many crystals share, are mostly left out too. Machines differ, so like runs' times can differ severalfold. K-points are counted before symmetry."], "calculated": {"the local density approximation": [{"method": "LDA", "program": "our DFT code", "values": {"volume": 8.16, "a": 7.206, "c": 4.084}, "magnetic_order": "none", "vCPU_hours": 0.23, "longest_run": "Our DFT code, LDA single point with band energies (13 atoms, 500 k-points, bands at 195 k-points): 33 s on 4 vCPUs (Intel Xeon)"}], "GGAs": [{"method": "AM05", "program": "VASP 6.6.1", "values": {"volume": 8.5, "a": 7.315, "c": 4.129}, "magnetic_order": "none"}, {"method": "BLYP", "program": "our DFT code", "values": {"volume": 8.62, "a": 7.335, "c": 4.166}, "magnetic_order": "none", "vCPU_hours": 0.19, "longest_run": "Our DFT code, BLYP single point (13 atoms, 320 k-points, spin-polarised, light settings): 25 s on 4 vCPUs (Intel Xeon)"}, {"method": "PBE", "program": "our DFT code", "values": {"volume": 8.57, "a": 7.322, "c": 4.155}, "magnetic_order": "none", "vCPU_hours": 0.22, "longest_run": "Our DFT code, PBE single point with band energies (13 atoms, 384 k-points, bands at 195 k-points): 41 s on 4 vCPUs (Intel Xeon)"}, {"method": "PBEsol", "program": "our DFT code", "values": {"volume": 8.46, "a": 7.291, "c": 4.136}, "magnetic_order": "none", "vCPU_hours": 0.22, "longest_run": "Our DFT code, PBEsol single point with band energies (13 atoms, 384 k-points, bands at 195 k-points): 38 s on 4 vCPUs (Intel Xeon)"}, {"method": "revPBE", "program": "our DFT code", "values": {"volume": 8.75, "a": 7.371, "c": 4.186}, "magnetic_order": "none", "vCPU_hours": 0.17, "longest_run": "Our DFT code, revPBE single point with band energies (13 atoms, 384 k-points, bands at 195 k-points): 46 s on 4 vCPUs (Intel Xeon)"}, {"method": "RPBE", "program": "our DFT code", "values": {"volume": 8.79, "a": 7.382, "c": 4.192}, "magnetic_order": "none", "vCPU_hours": 0.21, "longest_run": "Our DFT code, RPBE relaxation (13 atoms, 360 k-points, 6 steps): 33 s on 4 vCPUs (Intel Xeon)"}, {"method": "PBEsol, at 300 K with vibrations, on the crystal relaxed again in that", "program": "Our DFT code; the learned potential PET-OMAD; the learned potential PET-MAD; the learned potential PET-OMat", "relaxed_again_from": "r²SCAN", "calculation": "quasi-harmonic phonons", "notes": ["Learned potentials only chose its wavevectors and screened its stability."], "values": {"volume": 8.63}, "details": {"volume": "and 8.46 without them"}, "vCPU_hours": 1.2, "longest_run": "Our DFT code, PBEsol single point (13 atoms, 768 k-points): 23 s on 4 vCPUs (Intel Xeon)"}], "GGAs with dispersion forces": [{"method": "BEEF-vdW", "program": "VASP 6.6.1", "values": {"volume": 8.56, "a": 7.317, "c": 4.158}, "magnetic_order": "none"}, {"method": "optB86b-vdW", "program": "VASP 6.6.1", "values": {"volume": 8.52, "a": 7.318, "c": 4.136}, "magnetic_order": "none"}, {"method": "optB88-vdW", "program": "VASP 6.6.1", "values": {"volume": 8.49, "a": 7.309, "c": 4.132}, "magnetic_order": "none"}, {"method": "PBE+D3", "program": "our DFT code", "values": {"volume": 8.08, "a": 7.182, "c": 4.07}, "magnetic_order": "none", "vCPU_hours": 0.23, "longest_run": "Our DFT code, PBE+D3 relaxation (13 atoms, 360 k-points, 6 steps): 31 s on 4 vCPUs (Intel Xeon)"}, {"method": "rev-vdW-DF2", "program": "VASP 6.6.1", "values": {"volume": 8.49, "a": 7.311, "c": 4.132}, "magnetic_order": "none"}, {"method": "revPBE+D3", "program": "our DFT code", "values": {"volume": 7.75, "a": 7.088, "c": 4.011}, "magnetic_order": "none", "vCPU_hours": 0.24, "longest_run": "Our DFT code, revPBE+D3 single point with band energies (13 atoms, 500 k-points, bands at 195 k-points): 26 s on 4 vCPUs (Intel Xeon)"}, {"method": "rVV10", "program": "VASP 6.6.1", "values": {"volume": 8.47, "a": 7.309, "c": 4.124}, "magnetic_order": "none"}, {"method": "vdW-DF-cx", "program": "VASP 6.6.1", "values": {"volume": 8.62, "a": 7.333, "c": 4.166}, "magnetic_order": "none"}, {"method": "vdW-DF2", "program": "VASP 6.6.1", "values": {"volume": 8.49, "a": 7.311, "c": 4.129}, "magnetic_order": "none"}, {"method": "vdW-DF3-opt2", "program": "VASP 6.6.1", "values": {"volume": 8.45, "a": 7.298, "c": 4.125}, "magnetic_order": "none"}], "meta-GGAs": [{"method": "LAK", "program": "VASP 6.6.1", "values": {"volume": 8.62, "a": 7.333, "c": 4.167}, "magnetic_order": "none"}, {"method": "MS2", "program": "VASP 6.6.1", "values": {"volume": 8.48, "a": 7.308, "c": 4.128}, "magnetic_order": "none"}, {"method": "OFR2", "program": "VASP 6.6.1", "values": {"volume": 8.58, "a": 7.322, "c": 4.161}, "magnetic_order": "none"}, {"method": "revTPSS", "program": "VASP 6.6.1", "values": {"volume": 8.5, "a": 7.314, "c": 4.13}, "magnetic_order": "none"}, {"method": "r²SCAN", "program": "our DFT code", "values": {"volume": 8.56, "a": 7.321, "c": 4.151}, "magnetic_order": "none", "vCPU_hours": 0.27, "longest_run": "Our DFT code, r²SCAN single point (13 atoms, 768 k-points): 12 s on 4 vCPUs (AMD EPYC)"}, {"method": "r²SCAN", "program": "VASP 6.6.1", "values": {"volume": 8.57, "a": 7.32, "c": 4.157}, "magnetic_order": "none"}, {"method": "r²SCAN+D3", "program": "our DFT code", "values": {"volume": 8.33, "a": 7.257, "c": 4.114}, "magnetic_order": "none", "vCPU_hours": 0.33, "longest_run": "Our DFT code, r²SCAN+D3 single point (13 atoms, 320 k-points, spin-polarised, light settings): 29 s on 4 vCPUs (Intel Xeon)"}, {"method": "r²SCAN+D4", "program": "our DFT code", "values": {"volume": 8.5, "a": 7.306, "c": 4.142}, "magnetic_order": "none", "vCPU_hours": 0.29, "longest_run": "Our DFT code, r²SCAN+D4 single point (13 atoms, 768 k-points): 35 s on 4 vCPUs (Intel Xeon)"}, {"method": "r²SCAN+rVV10", "program": "our DFT code", "values": {"volume": 8.54, "a": 7.317, "c": 4.149}, "magnetic_order": "none", "vCPU_hours": 0.32, "longest_run": "Our DFT code, r²SCAN+rVV10 single point (13 atoms, 768 k-points): 34 s on 4 vCPUs (Intel Xeon)"}, {"method": "SCAN", "program": "VASP 6.6.1", "values": {"volume": 8.56, "a": 7.315, "c": 4.161}, "magnetic_order": "ferromagnetic, undecided"}, {"method": "r²SCAN, at 300 K with vibrations", "program": "Our DFT code; the learned potential PET-OMAD; the learned potential PET-MAD; the learned potential PET-OMat", "structure_from": "r²SCAN", "calculation": "quasi-harmonic phonons", "notes": ["Learned potentials only chose its wavevectors and screened its stability."], "values": {"volume": 8.73}, "details": {"volume": "and 8.56 without them"}, "vCPU_hours": 2.0, "longest_run": "Our DFT code, r²SCAN single point (13 atoms, 360 k-points): 29 s on 4 vCPUs (Intel Xeon)"}], "hybrid functionals": [{"method": "B3LYP", "program": "our DFT code", "values": {"volume": 8.49, "a": 7.313, "c": 4.125}, "magnetic_order": "none", "vCPU_hours": 2.1, "longest_run": "Our DFT code, B3LYP single point (13 atoms, 6×6×6 k-mesh, spin-polarised): 2.7 min on 16 vCPUs (Intel Xeon)"}, {"method": "HSE06", "program": "our DFT code", "values": {"volume": 8.49, "a": 7.315, "c": 4.127}, "magnetic_order": "none", "vCPU_hours": 1.5, "longest_run": "Our DFT code, HSE06 single point (13 atoms, 6×6×6 k-mesh, spin-polarised): 2.0 min on 16 vCPUs (Intel Xeon)"}, {"method": "HSE06+D3", "program": "our DFT code", "values": {"volume": 7.99, "a": 7.169, "c": 4.041}, "magnetic_order": "none", "vCPU_hours": 1.6, "longest_run": "Our DFT code, HSE06+D3 relaxation (13 atoms, 6×6×6 k-mesh, 6 steps): 3.0 min on 16 vCPUs (AMD EPYC)"}, {"method": "HSEsol", "program": "our DFT code", "values": {"volume": 8.41, "a": 7.291, "c": 4.112}, "magnetic_order": "none", "vCPU_hours": 1.4, "longest_run": "Our DFT code, HSEsol single point (13 atoms, 6×6×6 k-mesh, spin-polarised): 1.8 min on 16 vCPUs (Intel Xeon)"}, {"method": "PBE0", "program": "our DFT code", "values": {"volume": 8.48, "a": 7.315, "c": 4.123}, "magnetic_order": "none", "vCPU_hours": 1.9, "longest_run": "Our DFT code, PBE0 single point (13 atoms, 6×6×6 k-mesh, spin-polarised): 2.1 min on 16 vCPUs (AMD EPYC)"}, {"method": "r²SCAN0", "program": "our DFT code", "values": {"volume": 8.49, "a": 7.317, "c": 4.123}, "magnetic_order": "none", "vCPU_hours": 2.3, "longest_run": "Our DFT code, r²SCAN0 relaxation (13 atoms, 6×6×6 k-mesh, 5 steps): 2.9 min on 16 vCPUs (AMD EPYC)"}, {"method": "r²SCANh", "program": "our DFT code", "values": {"volume": 8.53, "a": 7.327, "c": 4.131}, "magnetic_order": "none", "vCPU_hours": 1.1, "longest_run": "Our DFT code, r²SCANh single point (13 atoms, 6×6×6 k-mesh, spin-polarised): 63 s on 16 vCPUs (AMD EPYC)"}]}, "without_a_value": [{"methods": ["AFQMC on the volume, on r²SCAN in our DFT code"], "why": "Our set-up doesn't run it: As it's set up here, AFQMC walks closed shells at one k-point, so it takes only an insulator without moments, and this crystal isn't one."}]}